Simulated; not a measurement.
{"formula": "BiPO4", "space_group": "P2_1/m", "property": "refractive index and optical absorption", "method": {"name": "r²SCAN by independent particles, moved to HSE06's gap, without excitons, local fields, phonons or spin–orbit coupling", "program": "dft", "known_error": "In our tests on 54 crystals with direct gaps over 1.2 eV, it missed the refractive index measured below the gap by 3% on average, while Abbe numbers were about a quarter too high, and absorption near the edge was often only half the measured."}, "notes": ["If p, d or f levels of Bi form a band edge, spin–orbit coupling mixes them, which can brighten a weak or forbidden transition, though not one that parity forbids.", "The onsets share the error of HSE06's gap. In our tests on 56 compounds of Tl, Pb or Bi, HSE06 without spin–orbit coupling missed the measured gap by 0.5 eV on average, and was usually too wide.", "Coordinates of k are in the reciprocal axes of the conventional cell.", "The remaining notes are on the crystal's structure and ground state.", "With spin–orbit coupling a gap in r²SCAN is usually too narrow, so it needn't be nearer the real one than the gap without."], "caution": "Some of these results are doubtful; see the notes after them.", "structure": {"cell": {"a": 4.729, "b": 7.105, "c": 4.883, "beta": 96.71}, "sites": [["Bi", "2e", 0.1627, 0.25, 0.1398], ["P", "2e", 0.6934, 0.25, 0.6258], ["O", "2e", 0.3676, 0.25, 0.6049], ["O", "2e", 0.764, 0.25, 0.3239], ["O", "4f", 0.174, 0.5801, 0.2095]], "relaxed_in": "r²SCAN", "starting_structure": "a measured one from the Crystallography Open Database"}, "values": {"refractive_index_at_long_wavelengths": 1.92, "electronic_permittivity": 3.69, "refractive_index_at_589_nm": 1.96, "refractive_index_at_589_nm_by_polarisation": {"at 34° from a": 1.92, "along b": 1.94, "at 41° from c": 2.01}, "birefringence_at_long_wavelengths": 0.08, "birefringence_at_589_nm": 0.084, "abbe_number": 36, "onset_of_direct_absorption_at_1_per_μm_eV": 5.66, "onset_above_band_gap_eV": 0.37, "onset_of_direct_absorption_at_10_per_μm_eV": 5.79, "direct_absorption_at_589_nm_per_μm": 0, "efficiency_of_an_ideal_solar_cell_0.5_μm_thick_by_direct_absorption_percent": 0.0}, "measured": ["The measured optical gap is 4.2 eV, from a Tauc plot for an indirect gap, at an unstated temperature, by diffuse reflectance, on a powder, taken here to be of the form with space group P2_1/m (Pan et al., Catalysis Science & Technology, 2011).", "A measured optical gap includes the effect of vibrations, which usually narrow it, by as much as 1 eV in the widest gaps. The exciton's binding lowers it too, and only some calculations include that. It can lie above a calculated one where the gap is indirect or forbidden, or where it is read from a Tauc plot, which depends on the kind of transition that is assumed."], "ground_state": {"method": "r²SCAN", "program": "dft", "energy_above_hull_meV_per_atom": 0, "magnetic_order": "none"}, "notes_on_the_results": {"notes": ["Every transition is moved up by 0.78 eV, which makes the least direct gap 5.58 eV, as in HSE06. The band gap in HSE06 is 5.29 eV, and without phonons nothing is absorbed between the two.", "The transition across r²SCAN's least direct gap, at the zone-boundary point k = (0, 0, 0.5), is forbidden or nearly so: its Kane energy 2|p|²/m is under 0.01 eV. The first transition at that point whose mean Kane energy is 1 eV or more lies 0.13 eV higher.", "The polarisations' onsets lie close together: their spread, from where one reaches 1 per μm to where all do, is 0.07 eV.", "Up to 13 eV, the mean ε₂, smoothed, has a peak of 6.0 at 8.0 eV.", "Spin–orbit coupling, which is left out, narrows the least direct gap by 0.82 eV, and may move the onsets by as much.", "The remaining notes are on the crystal's structure and ground state.", "Without spin–orbit coupling, a wide gap in r²SCAN of an oxide of Bi is typically within about 10% of the measured edge of absorption."]}, "run_times": {"this_property": ["HSE06 single point with band energies (12 atoms, 45 k-points, bands at 8 k-points): 3.1 min on 16 vCPUs (Intel Xeon).", "r²SCAN single point with independent-particle optics, 2 runs (12 atoms, 100 k-points): 11 s (1 k-point for the optics, 23 empty bands) and 4.3 min (36 empty bands) on 4 vCPUs.", "Together these used 68 vCPU-minutes."]}}